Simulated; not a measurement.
{"formula": "C16H10N4", "space_group": "C2", "property": "Bader charges", "method": {"name": "r²SCAN+rVV10, with Bader's analysis of the density", "program": "our DFT code", "known_error": "In our tests on over 100 crystals, our DFT code's and VASP's mean charges of an element differed by 0.01 e in the median, and by about 0.3 e at most, in perchlorates, where our DFT code's match a calculation with all the electrons."}, "notes": ["Sites are numbered by element in the order of the structure's list, and are given only where an element's atoms differ by 0.05 e or more.", "A Bader charge is not an oxidation state: in a salt it's usually smaller, and in an alloy it also counts how the atoms share the space.", "Our own script averages the atoms' charges, and gives any maximum of the density on a bond between two like atoms of a non-metal or metalloid to those atoms.", "The remaining notes are on the crystal's structure and ground state.", "In a crystal of molecules, the gap in r²SCAN+rVV10 was typically 35 to 45% narrower than by G₀W₀ in our tests."], "values": {"mean_charges_e": {"C": 0.27, "H": 0.08, "N": -1.28}, "charges_of_unlike_sites_e": {"C1": 0.62, "C2": 1.16, "C3": -0.02, "C4": -0.02, "C5": 0.51, "C6": -0.03, "C7": -0.02, "C8": -0.04}, "mean_basin_volumes_Å3": {"C": 9.6, "H": 5.9, "N": 16.2}}, "structure": {"cell": {"a": 22.183, "b": 3.778, "c": 6.871, "beta": 105.51}, "sites": [["C", "4c", 0.0287, 0, 0.4635], ["C", "4c", 0.0746, 0.149, 0.214], ["C", "4c", 0.0874, 0.8805, 0.5857], ["C", "4c", 0.0974, 0.7232, 0.7783], ["C", "4c", 0.139, 0.9217, 0.5005], ["C", "4c", 0.1562, 0.6141, 0.8824], ["C", "4c", 0.1989, 0.8107, 0.6119], ["C", "4c", 0.2071, 0.6577, 0.798], ["H", "4c", 0.058, 0.6867, 0.8407], ["H", "4c", 0.0673, 0.2493, 0.0613], ["H", "4c", 0.1636, 0.4931, 0.0301], ["H", "4c", 0.2378, 0.8444, 0.5464], ["H", "4c", 0.2533, 0.5672, 0.8798], ["N", "4c", 0.0224, 0.1273, 0.2797], ["N", "4c", 0.1318, 0.0614, 0.3132]], "relaxed_in": "r²SCAN+rVV10", "starting_structure": "a measured one from the Crystallography Open Database"}, "ground_state": {"method": "r²SCAN+rVV10", "program": "our DFT code", "energy_above_hull_meV_per_atom": 223, "magnetic_order": "none"}, "notes_on_the_results": {"notes": ["The remaining notes are on the crystal's structure and ground state.", "Its volume ends 6% smaller than in the measured structure from which it began. The calculation leaves out thermal and zero-point expansion."]}, "run_times": {"this_property": ["Our DFT code, r²SCAN+rVV10 single point with Bader charges (30 atoms, 160 k-points): 19 s on 16 vCPUs (AMD EPYC)."]}}